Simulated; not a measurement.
{"material": "perovskite BaZrO₃ with 4 Ca for Ba in 8 formula units, with its cations in a quasi-random order, stress-free", "wanted": "its permittivity, soft modes and gap, as a capacitor's dielectric", "series": ["perovskite BaZrO₃ with n times 1 Ca for Ba, with its cations in a quasi-random order, stress-free: the share changes", "perovskite BaMO₃ with 4 Ca for Ba in 8 formula units, with its cations in a quasi-random order, stress-free: M changes", "perovskite AZrO₃ with 4 Ca for A in 8 formula units, with its cations in a quasi-random order, stress-free: A changes"], "method": "Plane-wave PAW DFT in VASP 6.6.1 (a patched build, r10), at 0 K and without spin, in a neutral periodic cell, Ba₄Ca₄Zr₈O₂₄. It has a cutoff of 600 eV, mostly the GW potentials, a correction for Pulay stress, and 8 k-points, moved a quarter of a step off Γ. Its cations' order is the one in that cell whose pair correlations are nearest to a random alloy's. The learned potential PET-MAD searched for distortions from 34 shaken starts, and PBEsol relaxed its lowest 3 minima and went on from the lowest. As the cell repeats, its added Ca atoms form an endless network of sites under 4 Å apart. Each functional relaxed the atoms and the lattice itself, and went on downhill wherever a vibration at Γ was unstable, alone or with a strain, whose stiffness was taken from the learned potential. So only distortions with this cell's period were tried. PBEsol then relaxed the cell again from the forms into which a field of 1 MV/cm, in any functional, had switched it while storing under a quarter of its work. The forms that the field gave in r²SCAN+rVV10 were also relaxed in their own functional. The other functionals relaxed PBEsol's lowest too, and each kept its own lowest. Force constants are by central differences: along all 117 directions in PBEsol, and along the soft and polar ones (31 in r²SCAN+rVV10 and 19 in the LDA) in the others, with PBEsol's between the rest. Optical permittivities and Born charges are by perturbation theory, which VASP doesn't have for meta-GGAs. So each permittivity that is labelled r²SCAN+rVV10 has that functional's structure and forces, but PBEsol's optical part and Born charges on that structure. For fields of 1 MV/cm, the atoms are relaxed at fixed strain under the field's forces on their zero-field Born charges, with the symmetry that the field leaves. Gaps are on a finer mesh through Γ. A hybrid's is for the r²SCAN+rVV10 structure, as PBEsol's gap there plus the hybrid's change from it on a coarse mesh. The dielectric-dependent hybrid is PBE0 with its share of exact exchange set to 1 over PBEsol's mean optical permittivity there.", "definitions": "Permittivities are relative and at fixed strain, for one domain with classical ions at 0 K, and have no part from moving walls, hopping defects or carriers. a, b and c are the conventional axes of the ideal perovskite structure, as this cell deforms them. Where it shears them, values along a, b and c are along the three perpendicular directions that lie nearest to them. A mean is a third of the trace. A numerical range is for every force constant being 0.1 eV/Å² stiffer or softer, and a permittivity is given as over a value where a direction that carries a dipole is too flat to resolve. The permittivity between two fields is the change in electric displacement over the change in field, each applied to the relaxed cell. An axis's soft mode is the lowest transverse vibration that gives at least a tenth of the ions' permittivity along it, or else the one that gives most. Where several give about a tenth, a slight change in the forces can change which that is. A negative frequency is an imaginary one. A polar distortion is one that allows a polarisation which the ions on their ideal sites wouldn't, and may be only a dopant's off-centring. Shifts are from the nearest ideal sites, less the anions' mean shift. Their polarisation has no part from the electrons, and includes that of the atoms that move around a dopant or vacancy, which isn't ferroelectricity. Space groups hold within 0.012 Å, and coordinations are Hoppe's effective ones. A cell's framework is the bonds of the cations on Zr's sites, up to 1.3 times each one's mean length. The cell counts as its phase while it keeps most of the ideal framework's bonds, gains few others, and keeps roughly its shape, so it may be tilted, distorted, or rebuilt around a dopant.", "known_errors": ["Against measurements, where the first method is judged by marks that were set beforehand. In these checks alone, a cell with any polar distortion counts as having a 1/ε of 0, since none of the measured crystals is ferroelectric.", "1/ε of zirconates, hafnates, scandates and like perovskites at room temperature, in r²SCAN+rVV10, PBEsol and the LDA: 22 values are off by a mean 10%, 13% and 11%, or with signs −2.5%, −8% and −2.3% (mark 20%). That passes.", "1/ε between undoped oxides or their axes, in r²SCAN+rVV10, PBEsol and the LDA: 20 changes are off by 23%, 24% and 26% of their mean size (mark 50%); the sign is right in 20, 20 and 20 of 20 (mark 80%). That passes. Scored again afterwards, with each polar cell's own permittivity: 20 changes are off by 24%, 26% and 26% of their mean size; the sign is right in 20, 19 and 20 of 20.", "1/ε with doping or alloying, in rutile, perovskites and MgO, where Al in rutile has only a sign, in r²SCAN+rVV10, PBEsol and the LDA: 7 changes are off by 132%, 122% and 136% of their mean size (mark 50%); the sign is right in 8, 5 and 7 of 10 (mark 80%). That misses. Scored again afterwards, with each polar cell's own permittivity: 7 changes are off by 62%, 72% and 63% of their mean size; the sign is right in 8, 6 and 7 of 10.", "The permittivity in a field has no check against measurements for such oxides.", "Undoped oxides' soft modes at room temperature, in r²SCAN+rVV10, PBEsol and the LDA: 11 values are off by a mean 17%, 27% and 15%, or with signs −14%, −27% and −9% (mark 15%). That misses.", "Undoped oxides' lattice constants at room temperature, in r²SCAN+rVV10, PBEsol and the LDA: 12 values are off by a mean 0.2%, 0.3% and 1.2%, or with signs −0.2%, −0.3% and −1.2% (mark 0.5%). That passes.", "Undoped oxides' optical permittivity, which for the first method is PBEsol's on its structure, in r²SCAN+rVV10, PBEsol and the LDA: 7 values are off by a mean 15%, 16% and 15%, or with signs 15%, 16% and 15% (mark 10%). That misses.", "Undoped oxides' gaps, mostly optical ones, in HSE06, the dielectric-dependent hybrid, r²SCAN+rVV10, PBEsol and the LDA: 18 values are off by a mean 8%, 6%, 29%, 42% and 40%, or with signs −2.6%, 3.0%, −29%, −42% and −40% (mark 10%); 11 changes are off by 38%, 20%, 38%, 48% and 43% of their mean size (mark 50%); the sign is right in 10, 11, 10, 9 and 10 of 11 (mark 80%). That passes.", "A ferroelectric cell's permittivity is that of one frozen domain. So a dopant or strain that makes it more polar can lower it here, and yet raise it at room temperature, by bringing the Curie point nearer. No such permittivity has a check against measurements.", "A finer k-mesh moved a soft mode's force constant by up to 0.1 eV/Å² in rutile, anatase and SrTiO₃, which is about 3% of a permittivity of 100, and 30% of one of 1,000. Equivalent axes can differ by as much. Four cases were repeated whole on finer meshes, which moved their gaps by under 1%.", "In the first 63 repeats in Quantum ESPRESSO, with other potentials, PBEsol's 1/ε differed by a median 3%. Soft crystals differed more: KTaO₃'s permittivity was about 330 here and 2,500 there, and BaO's 109 and 75.", "A doped cell is one arrangement, and not an average over them. So the arrangement, and the cell's shape, can decide the sign of a change, and of a trend with the share.", "The learned potential slightly favours polar forms. Of the first 135 cells that were searched again from another seed, two ended lower, by 1 and 4 meV per formula unit. "], "doubts": ["Some of these results are doubtful; see the notes after them."], "static_permittivity_along_a_b_c": {"PBEsol": [54.3, 42.6, 39.0], "LDA": [43.3, 37.3, 34.1]}, "optical_permittivity_along_a_b_c": {"PBEsol": [4.8, 4.84, 4.84], "LDA": [4.8, 4.84, 4.84]}, "along a (the most polarisable axis in PBEsol)": {"static_permittivity's_numerical_range": {"PBEsol": [51.2, 58.1], "LDA": [41.5]}, "permittivity_between_fields_of_±1_MV_per_cm": {"PBEsol": 57.7, "LDA": 44.7}, "polarisation_gained_in_each_field_uC_per_cm2": {"PBEsol": [5.08, 4.96], "LDA": [3.95, 3.78]}, "energy_stored_in_each_field_J_per_cm3": {"PBEsol": [2.62, 2.53], "LDA": [2.01, 1.9]}}, "the_cell's_lowest_and_highest_optical_vibration_per_cm": {"PBEsol": [66, 774]}, "gap_eV": {"PBEsol": 3.41, "LDA": 3.41, "HSE06": 4.96, "dielectric-dependent hybrid": 5.32}, "space_group": {"r²SCAN+rVV10": "Pm, with a polar distortion", "PBEsol": "Pm, with a polar distortion", "LDA": "Pm, with a polar distortion"}, "a_b_c_A": {"PBEsol": [4.095, 4.093, 4.102], "LDA": [4.06, 4.058, 4.069]}, "angles_deg": {"PBEsol": [90.0, 90.0, 89.9], "LDA": [90.0, 90.0, 89.9]}, "volume_per_formula_unit_A3": {"PBEsol": 68.74, "LDA": 67.04}, "mean_polar_shift_of_Zr_along_a_b_c_A": {"PBEsol": [-0.017, 0.037, 0.0], "LDA": [-0.019, 0.038, 0.0]}, "polarisation_of_the_ions'_shifts_by_formal_charges_uC_per_cm2": {"PBEsol": 8.0}, "mean_angle_at_the_anions_that_join_octahedra_deg": {"PBEsol": 155.0, "LDA": 154.1}, "changes": {"from": "perovskite BaZrO₃, stress-free", "1000 over the mean static permittivity": {"PBEsol": 4.1, "LDA": 5.7, "methods_agree_on_the_sign": "yes"}, "the permittivity between fields of ±1 MV/cm along the most polarisable axis": {"PBEsol": 1.5, "LDA": -5.1, "methods_agree_on_the_sign": "no"}, "the gap, in eV": {"PBEsol": 0.16, "LDA": 0.13, "HSE06": 0.21, "dielectric-dependent hybrid": 0.25, "methods_agree_on_the_sign": "yes"}}, "notes_on_the_results": {"doubts": ["In r²SCAN+rVV10 a field of 1 MV/cm seems to switch the cell to another polarisation or form, which may even lie slightly lower, so the permittivity between the fields includes that jump, and may not be reversible.", "In r²SCAN+rVV10, PBEsol and the LDA the cell is polar, so its permittivity may be a frozen ferroelectric's, and far from that at room temperature."]}, "run_times": ["a search with the learned potential PET-MAD, 3 runs (20 to 40 atoms): 64 to 205 s each on 16 vCPUs (AMD EPYC, Intel Xeon).", "PBEsol relaxation in VASP, 5 runs (40 atoms): 306 to 600 s each on 32 vCPUs (AMD EPYC, Intel Xeon).", "PBEsol forces on displaced atoms in VASP, 8 runs (40 atoms): 1,194 to 2,279 s each on 32 vCPUs (AMD EPYC, Intel Xeon).", "r²SCAN+rVV10 relaxation in VASP, 4 runs (40 atoms): 1,374 to 2,531 s each on 32 vCPUs (AMD EPYC, Intel Xeon).", "PBEsol permittivity and Born charges by perturbation theory in VASP, 3 runs (40 atoms): 1,415 to 2,274 s each on 32 vCPUs (AMD EPYC, Intel Xeon).", "r²SCAN+rVV10 forces on displaced atoms in VASP, 13 runs (40 atoms): 1,076 to 1,878 s each on 32 vCPUs (AMD EPYC, Intel Xeon).", "r²SCAN+rVV10 relaxation under constant forces in VASP, 14 runs (40 atoms): 732 to 2,138 s each on 32 vCPUs (AMD EPYC, Intel Xeon).", "PBEsol relaxation under constant forces in VASP, 2 runs (40 atoms): 436 to 529 s each on 32 vCPUs (AMD EPYC).", "LDA relaxation in VASP (40 atoms): 415 s on 32 vCPUs (Intel Xeon).", "LDA forces on displaced atoms in VASP, 2 runs (40 atoms): 1,435 to 1,585 s each on 32 vCPUs (AMD EPYC).", "LDA permittivity and Born charges by perturbation theory in VASP (40 atoms): 941 s on 32 vCPUs (AMD EPYC).", "LDA relaxation under constant forces in VASP, 2 runs (40 atoms): 355 to 448 s each on 32 vCPUs (AMD EPYC).", "r²SCAN+rVV10 levels on a fine mesh in VASP (40 atoms): 1,048 s on 32 vCPUs (AMD EPYC).", "PBEsol levels on a fine mesh in VASP, 2 runs (40 atoms): 353 to 1,024 s each on 32 vCPUs (Intel Xeon).", "LDA levels on a fine mesh in VASP (40 atoms): 690 s on 32 vCPUs (AMD EPYC).", "HSE06 single point in VASP, 3 runs (20 to 40 atoms): 317 to 873 s each on 32 vCPUs (AMD EPYC).", "dielectric-dependent hybrid single point in VASP (40 atoms): 807 s on 32 vCPUs (AMD EPYC).", "PBEsol relaxation in VASP, 6 runs (20 atoms): 86 to 1,376 s each on 16 vCPUs (AMD EPYC, Intel Xeon).", "PBEsol forces on displaced atoms in VASP, 3 runs (20 atoms): 560 to 1,087 s each on 16 vCPUs (AMD EPYC).", "r²SCAN+rVV10 relaxation in VASP, 3 runs (20 atoms): 686 to 1,271 s each on 16 vCPUs (AMD EPYC, Intel Xeon).", "PBEsol permittivity and Born charges by perturbation theory in VASP, 2 runs (20 atoms): 764 to 784 s each on 16 vCPUs (AMD EPYC).", "r²SCAN+rVV10 forces on displaced atoms in VASP, 4 runs (20 atoms): 710 to 1,099 s each on 16 vCPUs (AMD EPYC).", "LDA relaxation in VASP, 2 runs (20 atoms): 154 to 296 s each on 16 vCPUs (AMD EPYC).", "LDA forces on displaced atoms in VASP, 2 runs (20 atoms): 442 to 508 s each on 16 vCPUs (AMD EPYC).", "PBEsol levels on a fine mesh in VASP, 2 runs (20 atoms): 126 to 147 s each on 16 vCPUs (AMD EPYC, Intel Xeon)."]}